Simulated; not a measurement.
{"formula": "Y2ZnAl3", "space_group": "Fmmm", "property": "plasma frequency and Fermi velocity", "method": {"name": "r²SCAN", "program": "The DFT code and BoltzTraP2 26.3.1", "known_error": "In our tests on 28 metals, its plasma frequencies missed the measured ones by 13% in the median and were mostly too high, most of all in the magnets Fe and FeSn, at 1.7 and 2.6 times the measured."}, "notes": ["BoltzTraP2 interpolated the bands from 1045 irreducible k-points. The sums over the Fermi surface are at 300 K, without spin–orbit coupling. The plasma frequency is Drude's, unscreened. All electrons are taken to have one mean free path λ, which isn't calculated. Correlations that make electrons heavier are left out."], "structure": {"cell": {"a": 7.197, "b": 8.962, "c": 15.513}, "sites": [["Y", "8f", 0.25, 0.25, 0.25], ["Y", "8g", 0.2492, 0, 0], ["Zn", "8i", 0, 0, 0.1669], ["Al", "8i", 0, 0, 0.3314], ["Al", "16m", 0, 0.2477, 0.0843]], "relaxed_in": "r²SCAN", "starting_structure": "a calculated one from the Alexandria database"}, "values": {"plasma_frequency_eV": 4.17, "rms_fermi_velocity_1e5_m_per_s": 5.67, "resistivity_times_mean_free_path_1e-16_ohm_m2": 17.1, "lowest_plasma_frequency_eV": 4.02, "highest_plasma_frequency_eV": 4.41, "resistivity_times_mean_free_path_along_best_axis_1e-16_ohm_m2": 15.5, "resistivity_times_mean_free_path_along_worst_axis_1e-16_ohm_m2": 19.2}, "ground_state": {"method": "r²SCAN", "program": "dft", "energy_above_hull_meV_per_atom": 14, "magnetic_order": "none"}, "notes_on_the_results": {"notes": ["The plasma frequency is 4.41 eV along a, 4.06 along c and 4.02 along b, with a root mean square of 4.17. On their own k-mesh, these sums have 0.43 states per eV and atom at the Fermi level.", "The resistivity times λ is 15.5 × 10⁻¹⁶ Ω m² along a, 17.1 along b and 19.2 along c, with a harmonic mean of 17.1."]}, "run_times": {"this_property": ["r²SCAN single point with band energies, 7 runs (12 atoms, 189 k-points): from 8 s (bands at 60 k-points) to 28 s (bands at 1,045 k-points) on 16 vCPUs (AMD EPYC), summing to 2.0 min.", "BoltzTraP2, band interpolation and Boltzmann transport, 4 runs (12 atoms): from 4 s (7 bands, 175 irreducible k-points) to 10 s (7 bands, 1,045 irreducible k-points) on 4 vCPUs (AMD EPYC), summing to 26 s.", "Together these used 34 vCPU-minutes."]}}